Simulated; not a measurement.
{"formula": "CaLaMg2Sn2", "space_group": "P-3m1", "property": "plasma frequency and Fermi velocity", "method": {"name": "r²SCAN", "program": "The DFT code and BoltzTraP2 26.3.1", "known_error": "In our tests on 28 metals, its plasma frequencies missed the measured ones by 13% in the median and were mostly too high, most of all in the magnets Fe and FeSn, at 1.7 and 2.6 times the measured."}, "notes": ["BoltzTraP2 interpolated the bands from 161 irreducible k-points. The sums over the Fermi surface are at 300 K, without spin–orbit coupling. The plasma frequency is Drude's, unscreened. All electrons are taken to have one mean free path λ, which isn't calculated. Correlations that make electrons heavier are left out."], "structure": {"cell": {"a": 4.952, "c": 7.632}, "sites": [["Ca", "1a", 0, 0, 0], ["La", "1b", 0, 0, 0.5], ["Mg", "2d", "1/3", "2/3", 0.2103], ["Sn", "2d", "1/3", "2/3", 0.7594]], "relaxed_in": "r²SCAN", "starting_structure": "a calculated one from the Alexandria database"}, "values": {"plasma_frequency_eV": 3.27, "rms_fermi_velocity_1e5_m_per_s": 5.68, "resistivity_times_mean_free_path_1e-16_ohm_m2": 27.4, "lowest_plasma_frequency_eV": 1.47, "highest_plasma_frequency_eV": 3.87, "resistivity_times_mean_free_path_along_best_axis_1e-16_ohm_m2": 20.1, "resistivity_times_mean_free_path_along_worst_axis_1e-16_ohm_m2": 102}, "ground_state": {"method": "r²SCAN", "program": "dft", "energy_above_hull_meV_per_atom": 43, "magnetic_order": "none"}, "notes_on_the_results": {"notes": ["The plasma frequency is 3.87 eV in the ab plane and 1.47 along c, with a root mean square of 3.27. On their own k-mesh, these sums have 0.34 states per eV and atom at the Fermi level.", "The resistivity times λ is 20.1 × 10⁻¹⁶ Ω m² in the ab plane and 102 along c, with a harmonic mean of 27.4."]}, "run_times": {"this_property": ["r²SCAN single point with band energies, 2 runs (6 atoms, 320 k-points): 10 s (bands at 54 k-points) and 16 s (bands at 161 k-points) on 4 vCPUs (AMD EPYC).", "r²SCAN single point with band energies (6 atoms, 320 k-points, bands at 320 k-points): 8 s on 16 vCPUs (AMD EPYC).", "BoltzTraP2, band interpolation and Boltzmann transport, 2 runs (6 atoms, 6 bands): 6 s (54 irreducible k-points) and 6 s (161 irreducible k-points) on 4 vCPUs (AMD EPYC).", "Together these used 4.7 vCPU-minutes."]}}